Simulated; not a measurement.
{"formula": "NiS", "space_group": "R3m", "property": "relaxed structure and ground state", "method": {"name": "r²SCANh", "program": "dft", "in_general": "The crystal is relaxed with density functional theory in a plane-wave PAW code, using r²SCANh, a hybrid of r²SCAN with a tenth of exact exchange, with spin. DFT starts from a learned potential's guess (PET-MAD or PET-OMat) where that lies near the starting structure, and from the starting structure too where the guess goes far. A few collinear magnetic orders are tried wherever a moment survives, and the relaxation keeps the starting symmetry unless such an order lowers it. All this is at 0 K, for perfectly ordered crystals, without zero-point energy, spin–orbit coupling, a Hubbard U or long-range dispersion forces. Here r²SCAN relaxes each crystal first and searches its magnetic orders. r²SCANh then relaxes it again on a coarser k-mesh, and its energy is corrected to the usual mesh by the change that r²SCAN shows between the two. That leaves an error of about 2 meV per atom in an insulator, and up to 20 in a metal. Where both functionals give a crystal no moments and a gap of over 0.15 eV, and r²SCAN shows that the coarser mesh displaces its structure, that is corrected in the same way.", "caveats": ["Elemental Ni's magnetic order and energy are in doubt, since its d orbitals have several states. In our tests in HSE06, a ferromagnet of lower symmetry lay 0.05 eV per atom below the cubic one that was compared."]}, "notes": ["r²SCANh began from r²SCAN's result, and ran on a coarser k-mesh. Its energy is corrected to the usual mesh by the change that r²SCAN shows between the two, which in a metal leaves it uncertain by 5 to 20 meV per atom.", "Elemental Ni's magnetic order and energy are in doubt, since its d orbitals have several states. In our tests in HSE06, a ferromagnet of lower symmetry lay 0.05 eV per atom below the cubic one that was compared."], "values": {"volume_Å3_per_atom": 14.53, "density_g_per_cm3": 5.19, "formation_energy_eV_per_atom": -0.55, "band_gap_eV": 0.0, "magnetic_order": "antiferromagnetic", "net_spin_moment_μB_per_formula_unit": 0.0, "largest_atomic_spin_moment_μB": 1.08}, "structure": {"cell": {"a": 9.773, "c": 3.161}, "sites": [["Ni", "9b", 0.0863, 0.9137, 0], ["S", "9b", 0.221, 0.779, 0.1455]], "relaxed_in": "r²SCANh", "starting_structure": "a measured one from the Crystallography Open Database", "before_relaxation": {"space_group": "R3m", "cell": {"a": 9.607, "c": 3.143}, "sites": [["Ni", "9b", 0.0877, 0.9123, 0], ["S", "9b", 0.2211, 0.7789, 0.1421]]}}, "measured": ["Measured at an unlisted temperature: a = 9.607 Å and c = 3.143 Å (Grice and Ferguson, The Canadian Mineralogist 12, 248, 1974; COD 9004078). The relaxed volume is 4.1% larger. In the measured cell, the relaxed fractional coordinates put every atom within 0.03 Å of its measured place."], "notes_on_the_results": {"notes": ["Relaxed NiS: space group R3m, 6 atoms in the primitive cell, 14.53 Å³ per atom, 5.19 g/cm³", "Neighbours: Ni has 5 S (2 at 2.29, 1 at 2.33 and 2 at 2.38 Å) and 2 Ni at 2.53 Å. S has 5 Ni (2 at 2.29, 1 at 2.33 and 2 at 2.38 Å).", "Formation energy: −0.550 eV per atom, from ferromagnetic fcc Ni (space group Fm-3m) and orthorhombic S₈ (space group Fddd).", "Magnetism: antiferromagnetic, with no net moment. Spins are parallel out to 2.53 Å, and opposed in all of the Ni–Ni pairs at 3.16 Å and in all at 3.82 Å. The spins form alternating (001) layers, 1.1 Å apart. The moments within atomic spheres, whose radii are about 0.4 of each atom's shortest bond and so grow with it, are Ni ±1.07 μB. r²SCAN searched the magnetic orders from seven collinear starts, and its best with opposed spins was then relaxed in r²SCANh, as were parallel spins. In r²SCANh it lies 200 meV per Ni below them, give or take 40 on these k-meshes. In r²SCAN itself, the best order with opposed spins lies 4.7 meV per Ni below parallel spins.", "r²SCAN had relaxed the crystal to 13.87 Å³ per atom.", "Band gap (r²SCANh): none, so it is a metal. The run keeps the crystal's symmetry, so it would miss a gap that needs orbitals or charges to order."]}, "run_times": {"this_calculation": ["r²SCAN single point, 10 runs: from 6 s (6 atoms, 432 k-points, light settings) to 16 s (12 atoms, 80 k-points, spin-polarised) on 4 vCPUs (AMD EPYC), summing to 1.8 min.", "r²SCAN single point, 7 runs (12 atoms, spin-polarised): from 14 s (216 k-points, light settings) to 35 s (640 k-points) on 16 vCPUs (Intel Xeon), summing to 2.7 min.", "r²SCAN relaxation (6 atoms, 540 k-points, 6 steps): 15 s on 4 vCPUs (AMD EPYC).", "r²SCAN relaxation (12 atoms, 224 k-points, spin-polarised, 6 steps): 24 s on 16 vCPUs (AMD EPYC).", "r²SCAN single point (12 atoms, 216 k-points, spin-polarised, light settings): 2.6 min on 16 vCPUs (Intel Xeon).", "r²SCAN+U single point, 9 runs: from 6 s (6 atoms, 432 k-points, light settings) to 23 s (6 atoms, 1,280 k-points, spin-polarised) on 4 vCPUs (AMD EPYC), summing to 1.7 min.", "r²SCAN+U single point, 7 runs (12 atoms, spin-polarised): from 7 s to 45 s (both of those: 216 k-points, light settings) on 16 vCPUs, summing to 2.5 min.", "r²SCAN+U search for the lowest filling of the orbitals, 2 runs (spin-polarised, light settings): 12 s (6 atoms, 45 k-points) and 14 s (12 atoms, 3×3×3 k-mesh) on 4 vCPUs (AMD EPYC).", "r²SCANh single point, 7 runs: from 50 s (6 atoms, 160 k-points) to 93 min (12 atoms, 80 k-points, spin-polarised) on 16 vCPUs, summing to 4.5 h.", "PBEsol+U single point, 3 runs (12 atoms, 3×3×3 k-mesh, spin-polarised): 5 s each on 4 vCPUs (AMD EPYC), summing to 15 s.", "PBEsol+U search for the lowest filling of the orbitals (12 atoms, 3×3×3 k-mesh, spin-polarised, light settings): 10 s on 4 vCPUs (AMD EPYC).", "r²SCANh single point, with its SCF unconverged, 3 runs (12 atoms, 80 k-points, spin-polarised): 49 s to 1.7 min each on 16 vCPUs (AMD EPYC), summing to 3.9 min.", "r²SCANh relaxation, 2 runs (12 atoms, 80 k-points, spin-polarised): 93 min (6 steps) and 3.0 h (7 steps) on 16 vCPUs.", "Together these used 147 vCPU-hours."]}}